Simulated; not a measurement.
{"formula": "Ra4AcMn3O12", "space_group": "R-3m", "property": "electric field gradients and quadrupole couplings", "method": {"name": "r²SCAN+U (U = 1.7 eV on Mn)", "program": "dft", "known_error": "In our tests on 74 crystals, none a known magnet or with a U, 83 quadrupole couplings lay typically 10% from the measured ones, but small ones can be far off, and in four salts with nearly degenerate d orbitals Fe's Mössbauer splittings were mostly 1.6 to 3 times too large."}, "notes": ["The gradients are for atoms at rest. Vzz is the tensor's principal value of largest size. A coupling is the size of eQVzz/h, for the isotope's tabulated quadrupole moment Q (Stone, IAEA, INDC(NDS)-0833, 2021). A site's number counts its element's sites in the structure's order.", "The gradients are those of the magnetic state, whose order, uneven filling of the orbitals or slight distortion can give a site a gradient or an asymmetry that the structure's symmetry forbids. Where it makes a site's atoms differ, the largest is given. An NQR line leaves out the hyperfine field of that order, which would split it.", "The values leave out spin–orbit coupling.", "The remaining notes are on the crystal's structure and ground state.", "Nearly all the compounds of Ra from which the hull is built are copies of like elements' compounds, so a missing competing phase is likelier than usual.", "r²SCAN+U can choose the wrong magnetic order, or give one to a crystal that really has none."], "caution": "The crystal's structure or ground state is in some doubt; see the notes after the results.", "structure": {"cell": {"a": 5.96, "c": 30.156}, "sites": [["Ra", "6c", 0, 0, 0.2255], ["Ra", "6c", 0, 0, 0.3683], ["Mn", "3a", 0, 0, 0], ["Mn", "6c", 0, 0, 0.0855], ["Ac", "3b", 0, 0, 0.5], ["O", "18h", 0.1426, 0.8574, 0.9601], ["O", "18h", 0.1523, 0.8477, 0.116]], "relaxed_in": "r²SCAN+U (U = 1.7 eV on Mn)", "starting_structure": "a guess, made by putting other elements into another crystal's structure, with its cell estimated from like compounds, by learned potentials and a fit to DFT's volumes"}, "values": {"sites": {"Ra1": {"Vzz_1e21_V_per_m2": 25.0, "asymmetry": 0.0}, "Ra2": {"Vzz_1e21_V_per_m2": 10.6, "asymmetry": 0.0}, "Mn1": {"Vzz_1e21_V_per_m2": -1.46, "asymmetry": 0.0, "Vzz_axis": "along c", "isotope": "55Mn", "quadrupole_coupling_size_MHz": 11.6, "highest_NQR_line_MHz": 3.49}, "Mn2": {"Vzz_1e21_V_per_m2": 1.26, "asymmetry": 0.0, "Vzz_axis": "along c", "isotope": "55Mn", "quadrupole_coupling_size_MHz": 10.0, "highest_NQR_line_MHz": 3.01}, "Ac": {"Vzz_1e21_V_per_m2": -35.4, "asymmetry": 0.0}, "O1": {"Vzz_1e21_V_per_m2": -6.89, "asymmetry": 0.08, "isotope": "17O", "quadrupole_coupling_size_MHz": 4.26, "highest_NQR_line_MHz": 1.28}, "O2": {"Vzz_1e21_V_per_m2": 5.91, "asymmetry": 0.16, "isotope": "17O", "quadrupole_coupling_size_MHz": 3.66, "highest_NQR_line_MHz": 1.09}}}, "ground_state": {"method": "r²SCAN+U", "program": "dft", "energy_above_hull_meV_per_atom": 39, "magnetic_order": "ferromagnetic"}, "notes_on_the_results": {"notes": ["By Löwdin's projections, Mn1's d orbitals hold 5.02 electrons, and dxy + dx²−y² − (dxz + dyz)/2 − dz² is +0.01, with z along the axis of Vzz; Mn2's d orbitals hold 5.01 electrons, and dxy + dx²−y² − (dxz + dyz)/2 − dz² is +0.01, with z along the axis of Vzz. These counts move charge from anions to cations, so they compare only between sites with like neighbours, and to about 0.03 electron. A positive imbalance makes Vzz more positive, but uneven p orbitals, which aren't counted, often outweigh it.", "At Ra1, Ra2, Ac, O1 and O2, a coarser mesh of k-points may change the gradient by up to a quarter, or by 0.04 × 10²¹ V/m² where it is small.", "We haven't compared a gradient at Ra1, Ra2 and Ac with measurement, so the known error doesn't cover it.", "The remaining notes are on the crystal's structure and ground state.", "The electrons with a U may settle in several states, and this is the lowest that a search found in this cell.", "The ground state's Fermi level lies about 0.2 eV below a gap of about 2.7 eV, with 1 hole between them for every 20 atoms. A functional without exact exchange, or a high symmetry, can spread out a carrier that the real crystal traps.", "The crystal comes out as a metal with its U, which suits insulators: a U favours moments, and an order of charges or orbitals that would open a gap can be missed."]}, "run_times": {"this_property": ["r²SCAN+U single point with electric field gradients, 2 runs (20 atoms, spin-polarised): 54 s (338 k-points) and 1.7 min (784 k-points) on 16 vCPUs (Intel Xeon).", "r²SCAN+U single point (20 atoms, 400 k-points, spin-polarised): 40 s on 16 vCPUs (AMD EPYC).", "Together these used 53 vCPU-minutes."]}}